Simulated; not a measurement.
{"formula": "Fr2BaAm2O7", "space_group": "I4/mmm", "property": "magnetic ground state among collinear orders", "method": {"name": "r²SCAN", "program": "dft", "known_error": "On compounds of Ce, Yb and the actinides in our tests, it told rightly whether a magnet has a net moment or is an antiferromagnet in 29 of 41, and gave moments to 30 of 43 that have no magnetic order."}, "notes": ["The moments are spins alone, and a site's is that within a sphere whose radius is about 0.4 of its atom's shortest bond.", "A label such as O2 counts that element's sites, in the structure's order.", "The values with spin–orbit coupling rest on a further run, with no atom moved and the spins started along c. All the others leave it out.", "Nearly all the compounds of Am and Fr from which the hull is built are copies of like elements' compounds, so a missing competing phase is likelier than usual.", "A partly filled 5f shell has several states in r²SCAN, and a calculation can end in one that is up to 0.1 eV per atom above the lowest, with another gap and another ranking of the magnetic orders. In our tests against measurement, r²SCAN bound trivalent americium too weakly, by about 0.8 eV for each Am atom, and tetravalent by 0.4. So it can make americium divalent where it really isn't.", "The moments on americium are the spins alone, without the orbital moment. In trivalent americium, the usual kind, the orbital moment cancels the spin, so americium may really have no moment.", "The fillings of the 5f orbitals in these states weren't compared, so some of the difference between them may not be a coupling of the spins.", "r²SCAN puts the filled 5f levels of americium too high and the empty ones too low, so the real gap may be much wider than r²SCAN's, as it was by 1.5 to 2 eV in our tests of three dioxides.", "With spin–orbit coupling a gap in r²SCAN is usually too narrow, so it needn't be nearer the real one than the gap without."], "caution": "Some of these results are doubtful; see the notes after them.", "structure": {"cell": {"a": 4.365, "c": 24.132}, "sites": [["Fr", "4e", 0, 0, 0.1906], ["Ba", "2a", 0, 0, 0], ["Am", "4e", 0, 0, 0.4116], ["O", "2b", 0, 0, 0.5], ["O", "4e", 0, 0, 0.3303], ["O", "8g", 0, 0.5, 0.0817]], "relaxed_in": "r²SCAN", "starting_structure": "a guess, made by putting other elements into another crystal's structure, with its cell estimated from like compounds, by learned potentials and a fit to DFT's volumes"}, "values": {"magnetic_order": "antiferromagnetic", "kind_of_order_is_decided_in_this_method": true, "net_moment_μB_per_formula_unit": 0.0, "site_moments_μB": {"Am": [3.81, -3.81], "O2": [0.16, -0.16]}, "with_spin_orbit": {"sizes_of_spin_moments_μB": {"Am": 3.6, "O": {"from": 0.0, "to": 0.14}}}, "without_it_on_the_same_k_points": {"sizes_of_spin_moments_μB": {"Am": 3.81, "O": {"from": 0.0, "to": 0.16}}}, "list_of_orders": [{"order": "the ground state's order (spins opposed in all of the Am–Am pairs at 4.27 Å, all at 4.37 Å and half at 8.38 Å)", "energy_meV_per_magnetic_atom": -47}, {"order": "spins opposed in all of the Am–Am pairs at 4.27 Å, half at 4.37 Å and half at 8.38 Å", "energy_meV_per_magnetic_atom": -44}, {"order": "spins opposed in all of the Am–Am pairs at 4.27 Å, none at 4.37 Å and none at 8.38 Å", "energy_meV_per_magnetic_atom": -39}, {"order": "spins opposed in all of the Am–Am pairs at 4.27 Å, none at 4.37 Å and all at 8.38 Å", "energy_meV_per_magnetic_atom": -39}, {"order": "parallel spins", "energy_meV_per_magnetic_atom": 0}]}, "ground_state": {"method": "r²SCAN", "program": "dft", "energy_above_hull_meV_per_atom": 0}, "notes_on_the_results": {"notes": ["By their coarse meshes of k-points, the list's energies can be several meV off.", "Spins are opposed in all of the Am–Am pairs at 4.27 Å and in all at 4.37 Å. The pairs that O bridges at over 140° are Am–O–Am at 4.27 Å (180°) and 4.37 Å (172°), all opposed.", "This is the lowest state found from eight collinear starts. The list's distances and energies, per Am, are from rougher runs with fewer k-points, on the structure relaxed from parallel spins. With the two compared states relaxed and with the full k-points, this state lies 51 meV per Am below parallel spins. The list leaves out further states, from −11.3 up."]}}